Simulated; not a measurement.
{"title": "Sn dissolved in NiAl", "series": ["Guests in NiAl, on the Al site", "Guests in NiAl, on the Ni site", "Sn in intermetallic compounds, on a host atom's site"], "method": "Plane-wave PAW DFT in our DFT code, in a neutral periodic cell of the ideal crystal, of fixed size, at 0 K, with no zero-point energy or spin–orbit coupling. The learned potential PET-OMat-S 1.0 proposed starting structures, and gives none of the values. r²SCAN relaxed them with quicker settings: a 2×2×2 k-mesh, a smearing of 0.2 eV, coarser grids, larger cores for a host's late metals, and plane waves that fade out around 390 eV. r²SCAN's energies are single points at those structures, on a 6×6×6 mesh (interpolated from a coarser one) with that cutoff at 510 eV and a search for lower electronic and magnetic states, and are extrapolated from a smearing of 0.1 eV to none. PBEsol, RPBE and optB86b-vdW gave single points on the coarse mesh, with spin only where r²SCAN has moments and with those structures stretched to each one's own lattice, and take r²SCAN's correction for the mesh.", "definitions": "A solution energy is that of putting one guest atom in the crystal, and is positive where that costs energy. The guest comes from white (β) Sn. A removed host atom goes to a reservoir at either of two limits. Each is where the host meets that pure element (face-centred cubic Ni; face-centred cubic Al) or, if that comes first, where the other element's vacancies cost nothing. Each method has its own limits, which are named as in r²SCAN. These are outer bounds, which ignore antisites, the host's other compounds and any that the guest would form. A relaxation volume is by how much the defect would swell a free crystal, from the cell's pressure. The strain energy is roughly what that swelling would take off the solution energy, and hasn't been taken off. A route's highest saddle includes the making of any vacancy, and so is its activation energy in equilibrium, along its easiest direction. Routes and sites that aren't listed aren't compared, and may be lower.", "known_errors": "These solution energies haven't been checked against measurements. In compounds, activation energies were on average 51% off the measured ones, and 9 of 10 were too high. That misses our mark for the values. In tests, a final mesh 1.6 times as dense moved 9 solution energies by 0.03 eV on average (0.9% of their size, and 0.06 eV at most). Cells of twice the size moved 15 solution energies by 0.05 eV on average (1.4% of their size, and 0.19 eV at most). VASP in our DFT code's place moved 9 solution energies by 0.01 eV on average (0.3% of their size, and 0.03 eV at most).", "doubts": ["Some of these results are doubtful; see the notes after them."], "host": {"name": "NiAl", "structure": "CsCl type", "space_group": "Pm-3m (221)", "r²SCAN lattice constants, Å": [2.864, 2.864, 2.864], "r²SCAN bulk modulus, GPa": 176, "supercell": "108 sites, at least 12.15 Å from their images", "formation energy, eV per atom": {"r²SCAN": -0.67, "PBEsol": -0.67, "RPBE": -0.64, "optB86b-vdW": -0.66}, "r²SCAN mean Bader charges, e": {"Ni": -1.94, "Al": 1.94}, "r²SCAN chemical potentials, in eV from the pure elements'": {"Ni-rich": {"Ni": 0.0, "Al": -1.34}, "Al-rich (where Ni vacancies cost nothing)": {"Ni": -1.06, "Al": -0.29}}}, "sites": {"on the Ni site": {"solution energy, eV": {"against pure Ni": {"r²SCAN": 3.65, "PBEsol": 3.49, "RPBE": 3.39, "optB86b-vdW": 3.54}, "Ni-rich": {"r²SCAN": 3.65, "PBEsol": 3.49, "RPBE": 3.39, "optB86b-vdW": 3.54}, "Al-rich (where Ni vacancies cost nothing)": {"r²SCAN": 2.6, "PBEsol": 2.37, "RPBE": 2.35, "optB86b-vdW": 2.48}}, "agreement": "r²SCAN, PBEsol, RPBE and optB86b-vdW put its value against pure Ni from 3.39 to 3.65 eV, a spread of 7% of r²SCAN's value.", "in r²SCAN": {"guest's nearest atoms' distances, Å": {"Al": [2.67, 2.67, 2.67, 2.67, 2.67, 2.67, 2.67, 2.67], "Ni": [2.83, 2.83, 2.83, 2.83, 2.83, 2.83]}, "guest's Bader charge, e": -1.26, "guest's Bader volume, Å³": 22.1, "guest's moment, μB": 0.0, "relaxation volume, Å³": 14.9, "those distances in the perfect crystal, Å": {"Al": [2.48, 2.48, 2.48, 2.48, 2.48, 2.48, 2.48, 2.48], "Ni": [2.86, 2.86, 2.86, 2.86, 2.86, 2.86]}, "guest's distance from the site, Å": 0.0, "largest move of a host atom, Å": 0.19, "strain energy of the fixed cell, eV": 0.1, "atoms around the guest (x y z from it, Å)": "Al -1.54 -1.54 -1.54; Al -1.54 -1.54 1.54; Al -1.54 1.54 -1.54; Al 1.54 -1.54 -1.54; Al -1.54 1.54 1.54; Al 1.54 -1.54 1.54; Al 1.54 1.54 1.54; Al 1.54 1.54 -1.54; Ni -2.83 0.00 0.00; Ni 0.00 0.00 -2.83; Ni 2.83 0.00 0.00; Ni 0.00 0.00 2.83; Ni 0.00 -2.83 0.00; Ni 0.00 2.83 0.00"}}, "on the Al site": {"solution energy, eV": {"against pure Al": {"r²SCAN": 1.64, "PBEsol": 1.47, "RPBE": 1.55, "optB86b-vdW": 1.57}, "Ni-rich": {"r²SCAN": 0.29, "PBEsol": 0.13, "RPBE": 0.28, "optB86b-vdW": 0.26}, "Al-rich (where Ni vacancies cost nothing)": {"r²SCAN": 1.35, "PBEsol": 1.25, "RPBE": 1.32, "optB86b-vdW": 1.32}}, "agreement": "r²SCAN, PBEsol, RPBE and optB86b-vdW put its value against pure Al from 1.47 to 1.64 eV, a spread of 10% of r²SCAN's value.", "in r²SCAN": {"guest's nearest atoms' distances, Å": {"Ni": [2.56, 2.56, 2.56, 2.56, 2.56, 2.56, 2.56, 2.56], "Al": [2.91, 2.91, 2.91, 2.91, 2.91, 2.91]}, "guest's Bader charge, e": 0.06, "guest's Bader volume, Å³": 16.5, "guest's moment, μB": 0.0, "relaxation volume, Å³": 7.5, "those distances in the perfect crystal, Å": {"Ni": [2.48, 2.48, 2.48, 2.48, 2.48, 2.48, 2.48, 2.48], "Al": [2.86, 2.86, 2.86, 2.86, 2.86, 2.86]}, "guest's distance from the site, Å": 0.0, "largest move of a host atom, Å": 0.08, "strain energy of the fixed cell, eV": 0.02, "atoms around the guest (x y z from it, Å)": "Ni 1.48 1.48 1.48; Ni -1.48 -1.48 -1.48; Ni -1.48 -1.48 1.48; Ni 1.48 -1.48 1.48; Ni 1.48 -1.48 -1.48; Ni -1.48 1.48 -1.48; Ni 1.48 1.48 -1.48; Ni -1.48 1.48 1.48; Al 0.00 -2.91 0.00; Al 0.00 2.91 0.00; Al -2.91 0.00 0.00; Al 0.00 0.00 -2.91; Al 2.91 0.00 0.00; Al 0.00 0.00 2.91"}}}, "compared": {"Ni-rich": {"lowest of these sites": {"r²SCAN": "Al site", "PBEsol": "Al site", "RPBE": "Al site", "optB86b-vdW": "Al site"}, "each route's highest saddle over the guest on its lowest site, eV": {"by Ni vacancies": {"r²SCAN": 6.38, "PBEsol": 6.4, "RPBE": 5.89, "optB86b-vdW": 6.16}, "by Al vacancies": {"r²SCAN": 2.75, "PBEsol": 2.59, "RPBE": 2.27, "optB86b-vdW": 2.34}}, "lowest of these routes": {"r²SCAN": "by Al vacancies", "PBEsol": "by Al vacancies", "RPBE": "by Al vacancies", "optB86b-vdW": "by Al vacancies"}}, "Al-rich (where Ni vacancies cost nothing)": {"lowest of these sites": {"r²SCAN": "Al site", "PBEsol": "Al site", "RPBE": "Al site", "optB86b-vdW": "Al site"}, "each route's highest saddle over the guest on its lowest site, eV": {"by Ni vacancies": {"r²SCAN": 3.21, "PBEsol": 3.04, "RPBE": 2.77, "optB86b-vdW": 2.96}, "by Al vacancies": {"r²SCAN": 3.8, "PBEsol": 3.71, "RPBE": 3.32, "optB86b-vdW": 3.41}}, "lowest of these routes": {"r²SCAN": "by Ni vacancies", "PBEsol": "by Ni vacancies", "RPBE": "by Ni vacancies", "optB86b-vdW": "by Ni vacancies"}}}, "notes_on_the_results": {"doubts": ["The route by Ni vacancies has doubts, which its own record lists.", "The route by Al vacancies has doubts, which its own record lists."]}, "run_times": ["r²SCAN relaxation of the perfect supercell, in our DFT code (108 atoms): 32 s on 16 vCPUs (AMD EPYC).", "r²SCAN single points at the full cutoff, on the fine mesh with a search for lower electronic states, and on the coarse mesh, in our DFT code, 3 runs (108 atoms): 1,017 to 1,939 s each on 16 vCPUs (AMD EPYC, Intel Xeon).", "single points in PBEsol, RPBE, optB86b-vdW, in our DFT code, 3 runs (108 atoms): 93 to 147 s each on 8 vCPUs (AMD EPYC).", "relaxations of a reference crystal or molecule in each functional, in our DFT code, 8 runs (1 to 4 atoms): 4 to 29 s each on 8 vCPUs (AMD EPYC).", "a search for single sites' forms with the learned potential PET-OMat-S 1.0, which only proposes structures, 2 runs (108 atoms): 56 to 60 s each on 4 vCPUs (AMD EPYC).", "r²SCAN relaxations of one site, in our DFT code, 2 runs (108 atoms): 43 to 48 s each on 8 vCPUs (Intel Xeon)."]}